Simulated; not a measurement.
{"formula": "CaRh2B2", "space_group": "Fddd", "property": "surface energy and work function", "of": {"face": "(0 1 0)", "termination": "B, with CaRh2 at 0.68 Å beneath it as cut"}, "method": {"name": "r²SCAN on a slab", "program": "dft", "known_error": "In our r²SCAN tests, work functions were 0.2 eV too low on average and up to 0.7 (37 faces of 16 crystals), and five elements' mean surface energies within 21% of measurement; compounds' are untested."}, "notes": ["The surface stress is rough: in our test on one face of a metal, it went from 0.8 to 1.9 N/m with the mesh and the thickness.", "The cut breaks 19.3 Ca–B (2.99 to 3.38 Å), 12.8 Ca–Rh (3.02 Å), 12.8 Rh–B (2.13 Å) and 6.4 Rh–Rh (2.74 Å) bonds per nm², for the two new faces together.", "The slab is bare and stoichiometric. A learned potential (PET-OMat) chose its cut and starting positions, from which r²SCAN relaxed it. A reconstruction may have been missed, and no other thickness was tried."], "structure": {"origin_choice": 2, "cell": {"a": 5.922, "b": 9.225, "c": 10.515}, "sites": [["Ca", "8a", 0.125, 0.125, 0.125], ["Rh", "16g", 0.125, 0.125, 0.4946], ["B", "16f", 0.125, 0.4489, 0.125]], "relaxed_in": "r²SCAN", "starting_structure": "a measured one from the Crystallography Open Database", "slab": {"atoms": 30, "thickness_A": 13.8, "surface_cell": {"a": 5.92, "b": 6.03, "gamma": 119.4}}}, "values": {"surface_energy_J_per_m2": 1.84, "work_function_eV": 4.25, "tensile_surface_stress_averaged_over_directions_N_per_m": 2.1, "outer_atoms_move_out_from_slab_middle_A": {"B": -0.26}}, "ground_state": {"method": "r²SCAN", "program": "dft", "energy_above_hull_meV_per_atom": 0, "magnetic_order": "none"}, "run_times": {"this_property": ["The learned potential PET-OMat, first guess at the structure, which DFT may not use (10 atoms): 11 s on 4 vCPUs (AMD EPYC).", "The learned potential PET-OMat, screening and relaxations of candidate slabs, 3 runs (at most 112 atoms): from 49 s (1 face) to 5.2 min (13 faces) on 16 vCPUs (AMD EPYC), summing to 7.0 min.", "r²SCAN relaxation in a fixed cell, 3 runs (30 atoms, cell with vacuum, 5 steps): from 32 s (42 k-points) to 38 s (49 k-points) on 16 vCPUs (AMD EPYC), summing to 1.8 min.", "r²SCAN single point, 6 runs: from 17 s (10 atoms, 1,300 k-points) to 49 s (30 atoms, 90 k-points, cell with vacuum) on 16 vCPUs (AMD EPYC), summing to 3.8 min.", "Together these used 3.3 vCPU-hours.", "These runs were for 3 cuts of its faces together."]}}